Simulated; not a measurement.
{"formula": "YOS", "space_group": "Cmce", "property": "infrared spectrum", "method": {"name": "r²SCAN, from the harmonic vibrations at Γ and the Born charges", "program": "dft", "known_error": "In our tests of r²SCAN on 200 measured infrared and Raman lines of 41 crystals, half of the frequencies were within 1.6% and nine in ten within 7%, soft ones worst, but no intensity was compared with a measurement."}, "notes": ["By symmetry, the optical modes are 4Ag + 5B1g + 4B2g + 5B3g, seen in Raman spectra alone; 5B1u + 4B2u + 3B3u, seen in infrared spectra alone; and 3Au, seen in neither.", "Only a few kinds of bond are examined in naming a mode's motion, so it may also stretch others.", "The lines are at their harmonic, transverse frequencies. Stability away from Γ wasn't calculated. Intensities are areas, averaged over directions and for a mole of the formula as it's written. A relative one has the largest as 100, and is null where symmetry forbids the line. Brackets give the direction of the field that is absorbed. Only the main shares of the kinetic energy are given.", "The remaining notes are on the crystal's structure and ground state.", "The gap in r²SCAN is typically 20 to 30% too narrow, by our tests."], "values": {"infrared_active_lines": 12, "strongest_line_cm-1": 353, "its_intensity_km_per_mol": 593, "total_intensity_km_per_mol": 1955, "highest_polar_longitudinal_frequency_cm-1": 554, "lines": [{"frequency_cm-1": 122, "symmetry": "B1u (∥ c)", "relative_intensity": 9, "raman_active": false, "kinetic_energy": "S 76%, Y 19%"}, {"frequency_cm-1": 124, "symmetry": "B3g", "relative_intensity": null, "raman_active": true, "kinetic_energy": "S 95%"}, {"frequency_cm-1": 125, "symmetry": "B2u (∥ b)", "relative_intensity": 9, "raman_active": false, "kinetic_energy": "S 77%, Y 20%"}, {"frequency_cm-1": 145, "symmetry": "B1g", "relative_intensity": null, "raman_active": true, "kinetic_energy": "Y 97%"}, {"frequency_cm-1": 154, "symmetry": "B1u (∥ c)", "relative_intensity": 0, "raman_active": false, "kinetic_energy": "Y 98%"}, {"frequency_cm-1": 165, "symmetry": "Au", "relative_intensity": null, "raman_active": false, "kinetic_energy": "Y 87%"}, {"frequency_cm-1": 166, "symmetry": "B1g", "relative_intensity": null, "raman_active": true, "kinetic_energy": "Y 95%"}, {"frequency_cm-1": 167, "symmetry": "B2g", "relative_intensity": null, "raman_active": true, "kinetic_energy": "Y 99%"}, {"frequency_cm-1": 176, "symmetry": "B3g", "relative_intensity": null, "raman_active": true, "kinetic_energy": "Y 95%"}, {"frequency_cm-1": 181, "symmetry": "Au", "relative_intensity": null, "raman_active": false, "kinetic_energy": "S 88%"}, {"frequency_cm-1": 190, "symmetry": "B3u (∥ a)", "relative_intensity": 30, "raman_active": false, "kinetic_energy": "S 72%, Y 28%"}, {"frequency_cm-1": 214, "symmetry": "B1g", "relative_intensity": null, "raman_active": true, "kinetic_energy": "S 87%"}, {"frequency_cm-1": 224, "symmetry": "B2g", "relative_intensity": null, "raman_active": true, "kinetic_energy": "S 94%"}, {"frequency_cm-1": 226, "symmetry": "B1u (∥ c)", "relative_intensity": 9, "raman_active": false, "kinetic_energy": "S 97%"}, {"frequency_cm-1": 227, "symmetry": "B2u (∥ b)", "relative_intensity": 5, "raman_active": false, "kinetic_energy": "S 100%"}, {"frequency_cm-1": 251, "symmetry": "Ag", "relative_intensity": null, "raman_active": true, "kinetic_energy": "Y 95%"}, {"frequency_cm-1": 261, "symmetry": "B2u (∥ b)", "relative_intensity": 4, "raman_active": false, "kinetic_energy": "Y 95%"}, {"frequency_cm-1": 264, "symmetry": "B2g", "relative_intensity": null, "raman_active": true, "kinetic_energy": "Y 94%"}, {"frequency_cm-1": 265, "symmetry": "Ag", "relative_intensity": null, "raman_active": true, "kinetic_energy": "S 99%"}, {"frequency_cm-1": 305, "symmetry": "B1u (∥ c)", "relative_intensity": 37, "raman_active": false, "kinetic_energy": "O 90%"}, {"frequency_cm-1": 306, "symmetry": "B3u (∥ a)", "relative_intensity": 2, "raman_active": false, "kinetic_energy": "O 99%"}, {"frequency_cm-1": 319, "symmetry": "Ag", "relative_intensity": null, "raman_active": true, "kinetic_energy": "O 95%"}, {"frequency_cm-1": 335, "symmetry": "B1g", "relative_intensity": null, "raman_active": true, "kinetic_energy": "O 89%"}, {"frequency_cm-1": 342, "symmetry": "B3g", "relative_intensity": null, "raman_active": true, "kinetic_energy": "O 100%"}, {"frequency_cm-1": 353, "symmetry": "B2u (∥ b)", "relative_intensity": 100, "raman_active": false, "kinetic_energy": "O 80%, Y 20%"}, {"frequency_cm-1": 378, "symmetry": "B1u (∥ c)", "relative_intensity": 65, "raman_active": false, "kinetic_energy": "O 90%"}, {"frequency_cm-1": 460, "symmetry": "B3u (∥ a)", "relative_intensity": 58, "raman_active": false, "kinetic_energy": "O 89%"}, {"frequency_cm-1": 489, "symmetry": "B2g", "relative_intensity": null, "raman_active": true, "kinetic_energy": "O 99%"}, {"frequency_cm-1": 490, "symmetry": "Ag", "relative_intensity": null, "raman_active": true, "kinetic_energy": "S 100%", "motion": "stretches S–S"}, {"frequency_cm-1": 494, "symmetry": "B1g", "relative_intensity": null, "raman_active": true, "kinetic_energy": "O 99%"}, {"frequency_cm-1": 517, "symmetry": "B3g", "relative_intensity": null, "raman_active": true, "kinetic_energy": "S 100%", "motion": "stretches S–S"}, {"frequency_cm-1": 568, "symmetry": "Au", "relative_intensity": null, "raman_active": false, "kinetic_energy": "O 99%"}, {"frequency_cm-1": 572, "symmetry": "B3g", "relative_intensity": null, "raman_active": true, "kinetic_energy": "O 99%"}]}, "structure": {"cell": {"a": 12.416, "b": 5.668, "c": 5.659}, "sites": [["Y", "8d", 0.1644, 0, 0], ["O", "8e", 0.25, 0.2421, 0.25], ["S", "8f", 0, 0.1301, 0.6307]], "relaxed_in": "r²SCAN", "starting_structure": "a calculated one from the Alexandria database"}, "ground_state": {"method": "r²SCAN", "program": "dft", "energy_above_hull_meV_per_atom": 38, "magnetic_order": "none"}, "notes_on_the_results": {"notes": ["The Born charges, as means over directions and each element's atoms, are 3.91 for Y, −2.63 for O and −1.28 for S. A line's dipole needn't follow from the mean Born charges, since their principal values run from −1.98 to −0.56 for S."]}, "run_times": {"this_property": ["r²SCAN DFPT Γ-point phonons, permittivity and Born charges with their ground state (12 atoms, 96 k-points, further k-points of its own for the field's response): 54 s on 16 vCPUs (Intel Xeon)."]}}